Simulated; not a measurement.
{"formula": "K2SnCl6", "space_group": "P2_1/c", "property": "Seebeck coefficient against doping and temperature", "of": {"carriers": "electrons"}, "method": {"name": "Boltzmann equation at a constant relaxation time, on r²SCAN's bands with spin–orbit coupling and without rVV10", "program": "The DFT code and BoltzTraP2 26.3.1", "known_error": "In our only tests with gaps over 1 eV in r²SCAN, on three oxides and TiCoSb, whose gaps reach 2.2 eV, it fell short of all 14 measured coefficients, typically by a third. Our checks add no k-points between the lines that a note describes, so a value can occasionally be off by several times what they show, above all where many bands cross near an edge, as in a supercell."}, "notes": ["Each mass is that of one parabolic band with as many electrons and the same conductivity or Seebeck coefficient.", "The values without an axis are for grains of all orientations side by side. In so low a symmetry the axes are the conductivity's principal ones, which are found anew at each doping and temperature.", "While one sign of carrier conducts, the coefficient depends on how the relaxation time changes with energy, and not on its length. The second set of values has scattering in proportion to the density of states, which in doped crystals missed measurements by more, nearly always falling short, and sometimes had the wrong sign.", "The highest power factor is sought among the dopings of 10¹⁷ to 10²¹ per cm³ that give the coefficient the carriers' own sign, and leave the Fermi level within 0.5 eV of the gap.", "Doping only moves the Fermi level in the static crystal's bands, which is crude at 10²¹ per cm³. Phonon drag and polarons are left out, and whether the crystal can be so doped or so heated isn't calculated.", "The remaining notes are on the crystal's structure and ground state.", "The gap of a halide in r²SCAN+rVV10 is typically 25 to 35% too narrow, by our tests."], "values": {"net_doping_per_cm3": [1e+18, 1e+19, 1e+20, 1e+21], "seebeck_coefficient_microvolt_per_K": {"300 K": [-446, -253, -94, -22], "600 K": [-540, -343, -161, -44], "900 K": [-595, -398, -209, -61]}, "seebeck_coefficient_with_scattering_by_density_of_states_microvolt_per_K": {"300 K": [-397, -206, -58, null], "600 K": [-484, -288, -110, null], "900 K": [-535, -338, -150, -4]}, "seebeck_coefficient_by_axis_microvolt_per_K": {"best conducting": {"300 K": [-446, -253, -94, null], "600 K": [-540, -343, -161, -44], "900 K": [-595, -398, -209, -63]}, "second": {"300 K": [-446, -253, -95, null], "600 K": [-541, -344, -162, null], "900 K": [-597, -399, -210, null]}, "third": {"300 K": [-446, -253, -93, -21], "600 K": [-539, -342, -160, -42], "900 K": [-594, -396, -207, -59]}}, "conductivity_over_relaxation_time_1e18_per_ohm_m_s": {"300 K": [0.038, 0.38, 3.5, 24], "600 K": [0.035, 0.35, 3.3, 22], "900 K": [0.032, 0.32, 3.0, 20]}, "conductivity_over_relaxation_time_by_axis_1e18_per_ohm_m_s": {"best conducting": {"300 K": [0.04, 0.4, 3.7, null], "600 K": [0.037, 0.37, 3.5, 24], "900 K": [0.033, 0.33, 3.2, 22]}, "second": {"300 K": [0.04, 0.39, 3.7, 25], "600 K": [0.037, 0.36, 3.5, null], "900 K": [0.033, 0.33, 3.2, null]}, "third": {"300 K": [0.035, 0.35, 3.2, 20], "600 K": [0.032, 0.32, 3.0, 19], "900 K": [0.029, 0.29, 2.7, 18]}}, "fermi_level_above_the_conduction_band_bottom_eV": {"300 K": [-0.07, -0.01, 0.1, 0.4], "600 K": [-0.2, -0.07, 0.08, 0.39], "900 K": [-0.35, -0.17, 0.03, 0.36]}, "conductivity_mass_in_electron_masses": {"300 K": [0.73, 0.74, 0.8, 1.2], "600 K": [0.8, 0.81, 0.85, 1.3], "900 K": [0.89, 0.89, 0.94, 1.4]}, "seebeck_mass_in_electron_masses": {"300 K": [0.69, 0.7, 0.72, null], "600 K": [0.72, 0.72, 0.73, 0.74], "900 K": [0.73, 0.74, 0.74, 0.69]}, "highest_power_factor_over_relaxation_time_1e10_W_per_m_K2_s": {"300 K": 3.3, "600 K": 8.7, "900 K": 14}, "doping_at_that_power_factor_per_cm3": {"300 K": 5e+19, "600 K": 1e+20, "900 K": 2e+20}, "seebeck_coefficient_at_that_power_factor_microvolt_per_K": {"300 K": -131, "600 K": -141, "900 K": -153}, "gap_of_these_bands_eV": 3.28}, "structure": {"cell": {"a": 6.971, "b": 7.027, "c": 12.095, "beta": 124.76}, "sites": [["K", "4e", 0.2633, 0.044, 0.7514], ["Sn", "2a", 0, 0, 0], ["Cl", "4e", 0.1887, 0.0006, 0.2431], ["Cl", "4e", 0.2287, 0.7197, 0.0237], ["Cl", "4e", 0.3086, 0.2065, 0.0293]], "relaxed_in": "r²SCAN+rVV10", "starting_structure": "a calculated one from the Materials Project"}, "ground_state": {"method": "r²SCAN+rVV10", "program": "dft", "energy_above_hull_meV_per_atom": 0, "magnetic_order": "none"}, "notes_on_the_results": {"notes": ["The bands have a gap of 3.28 eV, against a gap of 3.29 eV without spin–orbit coupling.", "Within 0.3 eV of their bottom, the conduction bands have minima at Γ (one valley).", "The sums count the calculated bands' states within 1.2 eV of the band edges, with BoltzTraP2's limit on the Fermi function's argument (fd._FD_XMAX) set to 60. For the second set, our script finds the mean squared velocity at each energy in bins of 0.005 meV, on up to eight randomly shifted k-meshes.", "BoltzTraP2 interpolated the bands from 358 k-points that symmetry leaves distinct, and misses further points near the edges by about 1 meV. The crystal's lattice planes lie up to 9.9 Å apart, so each k-point near a band edge was put on a line of 12 across the zone, at right angles to those planes. As a check, the sums were repeated with lines of half as many, and with a Fourier series that is smoother from one line to the next, each time with other random shifts. That changes the given tables of Seebeck coefficients and conductivities by 5% or less, with a coefficient's size taken as at least 86 μV/K and at most 500. Any that it changes by over 5%, or doesn't give, is null, as is an axis's coefficient wherever its conductivity is. So is any mass or power factor that rests on one, or itself changes by over 10%, or whose best doping isn't settled."]}, "run_times": {"this_property": ["r²SCAN single point (18 atoms, 24 k-points): 13 s on 4 vCPUs (AMD EPYC).", "r²SCAN single point (18 atoms, 90 k-points): 14 s on 16 vCPUs (AMD EPYC).", "r²SCAN single point with band energies, 3 runs (18 atoms, 24 k-points): from 9 s (bands at 27 k-points) to 19 s (bands at 69 k-points) on 16 vCPUs (AMD EPYC), summing to 37 s.", "r²SCAN+SOC single point with band energies, 2 runs (18 atoms, 24 k-points): 57 s (bands at 30 k-points) and 2.3 min (bands at 124 k-points) on 16 vCPUs (Intel Xeon).", "r²SCAN+SOC single point with band energies (18 atoms, 24 k-points, bands at 242 k-points): 3.5 min on 16 vCPUs (Intel Xeon).", "BoltzTraP2, band interpolation and Boltzmann transport, 3 runs (18 atoms, 24 bands): from 16 s to 20 s (both of those: 358 irreducible k-points) on 4 vCPUs (AMD EPYC), summing to 53 s.", "BoltzTraP2, band interpolation and search for valleys (18 atoms, 24 bands, 122 irreducible k-points): 2 s on 4 vCPUs (Intel Xeon).", "Together these used 2.1 vCPU-hours."]}}